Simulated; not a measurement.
{"formula": "InAl3As4", "space_group": "P-43m", "property": "point defect", "of": {"defect": "Sn on In's site"}, "method": {"name": "r²SCAN supercell at one k-point, searched from several starting structures in PBEsol, corrected for its size, and set against HSE06's band edges, with the energies of the states that are stable or nearly so from a larger supercell of 96 atoms", "program": "VASP 6.6.1, with our DFT code for the band edges and the permittivity, and pydefect 0.10.1 for the correction", "known_error": "Twenty donors' levels were 0.15 eV from measured ones on average, but the seven deeper than 0.1 eV were 0.4 off and the worst 1.4; formation energies were 0.5 eV off for Schottky and Frenkel pairs, nearly all in halides, and a like calculation of neutral oxygen vacancies was 0.8 eV off; those tests had no larger supercell."}, "notes": ["Charges from +1 to −1 were calculated, in a supercell of 48 atoms whose images lie 10.0 Å apart. There, at one mean-value k-point, away from Γ, VASP relaxed nine defect structures with PBEsol, and then, with r²SCAN, the best at each charge that the defect held. A relaxation stops, often at its first step in the second functional, once it is predicted to gain under 4 meV more in the first or 8 meV in the second, and that gain is counted. One that runs out of steps may have up to 50 meV left. The size correction (after Kumagai and Oba) uses a static permittivity of 11.2.", "Only the nearest neighbours are listed, so longer bonds may be left out.", "The remaining notes are on the crystal's structure and ground state.", "The gap in r²SCAN is typically 20 to 30% too narrow, by our tests."], "structure": {"cell": {"a": 5.78}, "sites": [["In", "1a", 0, 0, 0], ["Al", "3c", 0, 0.5, 0.5], ["As", "4e", 0.2606, 0.2606, 0.2606]], "relaxed_in": "r²SCAN", "starting_structure": "an ordered model of a disordered alloy, made by putting other elements into a structure from the Materials Project or the Crystallography Open Database and relaxing it with the learned potential PET-OMat"}, "values": {"host_band_gap_eV": 2.18, "stable_charges": [1, 0], "transition_levels": [{"charges": "+1/0", "above_valence_band_eV": 1.97, "below_conduction_band_eV": 0.21}], "formation_energy_with_fermi_level_at_valence_band_top_eV": {"+1": -0.92, "0": 1.04, "-1": 3.23}, "formation_energy_with_fermi_level_in_mid_gap_eV": 0.17, "growth_for_these_energies": {"favours_the_defect": "most", "chemical_potentials_from_elements_at_0_K_eV": {"Sn": 0.0, "In": -0.63}, "in_equilibrium_with": ["the phases into which the crystal would decompose, in its place", "solid AlAs from the Materials Project", "solid SnAs (structure by analogy)"]}, "unpaired_electrons": {"+1": 0, "0": 1}, "capture_of_a_carrier": {"charge_before": 0, "captures": "hole", "zero_phonon_line_eV": 1.97, "relaxation_energy_eV": 0.14, "mean_phonon_energy_meV": 29, "huang_rhys_factor": 4.7, "classical_barrier_to_nonradiative_capture_eV": 6.21, "emission_peak_if_radiative_eV": 1.83, "emission_width_at_300_K_eV": 0.21}}, "ground_state": {"method": "r²SCAN", "program": "our DFT code", "energy_above_hull_meV_per_atom": 11, "magnetic_order": "none"}, "notes_on_the_results": {"notes": ["Aligned by the mean electrostatic potential, HSE06's valence-band top lies 0.21 eV below r²SCAN's, and its conduction-band bottom 0.08 eV above r²SCAN's, whose gap is 1.88 eV with the supercell's settings. Unless it is said below, a deep level stays put while those edges move, so its depth changes by that edge's shift.", "With r²SCAN, VASP also relaxed the states that are stable or nearly so in a larger supercell, of 96 atoms whose images lie 14.2 Å apart, and corrected them likewise. That changed their energies by 0.00 eV at +1, −0.04 eV at 0 and −0.06 eV at −1. The results include those changes, while the structures, the relaxation that follows a capture and any other state's energy are the first cell's. Counting from the valence-band top, the first cell alone gave (+1/0) at 2.01 eV.", "No negative state was found to be stable in the gap (though −1 misses by under 0.01 eV).", "At a charge of +1, it has 4 As at 2.60 Å, where In had 4 As at 2.61 Å. At a charge of 0, with one unpaired electron and 52% of the atoms' spin on one Sn and two As, it has 4 As at 2.67 Å, where In had 4 As at 2.61 Å.", "At a charge of −1 it or the atoms near it can rearrange, but the best such structure that was found misses being stable by 0.00 eV where it comes nearest: it has 3 As at 2.63 Å and 3 Al at 3.13 Å, where In had 4 As at 2.61 Å (of which 1 As is now 3.55 Å away), and lies 1.2 Å off the site.", "These energies put the crystal 11 meV per atom above its competing phases of other formulas, which is within the functional's error, so it is taken as level with them, which narrows the chemical potentials' range or fixes them.", "At a charge of 0 the defect can capture a hole from the valence-band top, which frees 1.97 eV. The atoms then move, by 1.5 amu^½ Å in mass-weighted distance, and give 0.14 eV to phonons, so the emission peaks at 1.83 eV. Of that relaxation, 0.04 eV is the correction for the cell's size, mostly for the ions' polarisation beyond it. The motion and its forces are only those within the cell. By the forces that set off that motion, the phonons' mean energy is 29 meV, and so the Huang–Rhys factor is 4.7. That makes the band 0.15 eV wide at half its height in the cold, and 0.21 eV at 300 K. The two states' parabolas cross 6.2 eV up, which is the classical barrier to capture without light. Any error in HSE06's gap passes into these energies. Stiff modes rule the phonons' mean energy, so the Huang–Rhys factor is a lower bound. In our tests in GaN, this method's emission peaks were 0.15 to 0.9 eV too low.", "With the Fermi level less than 0.92 eV above the valence-band top its energy is below zero, so it would form until it had pushed the Fermi level back."]}, "run_times": {"this_property": ["Our DFT code, r²SCAN single point (8 atoms, 54 k-points): 5 s on 4 vCPUs (AMD EPYC).", "Our DFT code, HSE06 single point (8 atoms, 54 k-points): 14 s on 16 vCPUs (AMD EPYC).", "Our DFT code, r²SCAN single point with band energies (8 atoms, 5×5×5 k-mesh, bands at 4 k-points): 5 s on 4 vCPUs (AMD EPYC).", "Our DFT code, r²SCAN DFPT Γ-point phonons, permittivity and Born charges with their ground state (8 atoms, 5×5×5 k-mesh, further k-points of its own for the field's response): 29 s on 16 vCPUs (AMD EPYC).", "pydefect, finite-size charge corrections, 12 runs: 2 to 3 s each on 4 vCPUs (AMD EPYC), summing to 27 s.", "Its runs, timed or not, include those on the perfect crystal, and any on an element, but not those behind its hull of competing phases."]}}